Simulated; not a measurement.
{"formula": "DyCuPb", "space_group": "P6_3mc", "property": "surface energy and work function", "of": {"face": "(1 0 -1 0)", "termination": "CuPb, with 2 Dy at 1.32 Å beneath it as cut"}, "method": {"name": "r²SCAN on a slab", "program": "our DFT code", "known_error": "In our r²SCAN tests, work functions were 0.2 eV too low on average and up to 0.7 (37 faces of 16 crystals), and five elements' mean surface energies within 21% of measurement; compounds' are untested."}, "notes": ["The surface stress is rough: in our test on one face of a metal, it went from 0.8 to 1.9 N/m with the mesh and the thickness.", "The slab is bare and stoichiometric. A learned potential (PET-OMat) chose its cut and starting positions, from which r²SCAN relaxed it. A reconstruction may have been missed, and no other thickness was tried.", "The values leave out spin–orbit coupling.", "The remaining notes are on the crystal's structure and ground state.", "A real form can lie above another if it is made at high pressure or temperature. DFT can also misrank two forms, as r²SCAN puts rutile above anatase, and hcp Co above bcc.", "Dy is calculated as trivalent, with its 4f electrons held in the core, so their moment and levels are left out. Its PAW file is pslibrary's, regenerated with an added f projector that was set by agreement with VASP.", "The ground state's values with spin–orbit coupling are our DFT code's without it, plus the changes that VASP finds in r²SCAN, since our DFT code can't add it with our PAW files that hold 4f electrons in the core."], "structure": {"cell": {"a": 4.567, "c": 7.367}, "sites": [["Dy", "2a", 0, 0, 0], ["Cu", "2b", "1/3", "2/3", 0.1693], ["Pb", "2b", "1/3", "2/3", 0.7697]], "relaxed_in": "r²SCAN", "starting_structure": "a calculated one from the Materials Project", "slab": {"atoms": 24, "thickness_A": 15.8, "surface_cell": {"a": 4.57, "b": 7.37, "gamma": 90.0}}}, "values": {"surface_energy_J_per_m2": 1.43, "work_function_eV": 4.42, "tensile_surface_stress_averaged_over_directions_N_per_m": 0.9, "outer_atoms_move_out_from_slab_middle_A": {"Cu": -0.17, "Pb": 0.18}}, "ground_state": {"method": "r²SCAN", "program": "our DFT code", "energy_above_hull_meV_per_atom": 27, "magnetic_order_without_4f_moments": "none"}, "notes_on_the_results": {"notes": ["The cut breaks 11.9 Cu–Pb (2.74 Å), 11.9 Dy–Cu (2.92 to 3.59 Å) and 11.9 Dy–Pb (3.14 to 3.30 Å) bonds per nm², for the two new faces together.", "Another cut of this face gives 1.43 J/m².", "The remaining notes are on the crystal's structure and ground state.", "The crystal lies 27 meV per atom above another structure of this formula, one built by analogy with a form of DyAuPb, in space group F-43m."]}, "run_times": {"this_property": ["The learned potential PET-OMat, first guess at the structure, which DFT may not use (6 atoms): 15 s on 4 vCPUs (AMD EPYC).", "The learned potential PET-OMat, screening and relaxations of candidate slabs, 3 runs (at most 112 atoms): from 24 s (1 face) to 3.1 min (12 faces) on 16 vCPUs (AMD EPYC), summing to 4.0 min.", "Our DFT code, r²SCAN relaxation in a fixed cell, 6 runs (cell with vacuum): from 20 s (12 atoms, 64 k-points, 5 steps) to 3.8 min (60 atoms, 16 k-points, 6 steps) on 16 vCPUs (AMD EPYC), summing to 8.5 min.", "Our DFT code, r²SCAN single point, 7 runs: from 32 s (12 atoms, 756 k-points) to 3.7 min (60 atoms, 30 k-points, cell with vacuum) on 16 vCPUs (AMD EPYC), summing to 9.0 min.", "Our DFT code, r²SCAN single point, 4 runs: from 16 s (6 atoms, 1,296 k-points) to 1.9 min (6 atoms, 1,500 k-points) on 4 vCPUs (AMD EPYC), summing to 4.2 min.", "Together these used 6.0 vCPU-hours.", "These runs were for 6 cuts of its faces together."]}}